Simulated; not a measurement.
{"formula": "SrCa2RhO6", "space_group": "P2_1/c", "property": "relaxed structure and formation energy", "method": {"name": "r²SCAN", "program": "dft", "known_error": "On oxides and halides in our tests, it missed measured formation enthalpies by 0.07 eV per atom and volumes by 1% on average. Its competing phases and elements may have used any of our builds. Put on one zero, their energies agreed within 0.13 meV per atom in nine of ten, but about one magnetic run in fifty ended in another state."}, "notes": ["A learned potential took the relaxation's first steps, and DFT finished it. No distortion of lower symmetry was looked for, except any that an order of spins or orbitals brings, so the crystal may be unstable against one.", "The hull is built from a list of measured and predicted phases of these elements, in the same method. Most of those were relaxed by a learned potential and then loosely by DFT, which in a few left the potential's cell as it was.", "In our tests the cohesive energies of 22 transition metals missed by 0.4 eV per atom on average, and a compound carries its elements' errors in proportion.", "A label such as O1 counts that element's sites, in the structure's order.", "The formation energy is relative to fcc Sr (ferromagnetic in r²SCAN, unlike the real metal; the moments lower that metal by about 8 meV per Sr atom), fcc Ca, fcc Rh and O₂ molecules.", "Our list of phases has no other structure of this formula, so none was compared.", "Its gap is called direct or indirect in the zone of the magnetic cell, which is twice as large as the crystal's primitive cell and folds its bands.", "The calculation leaves out spin–orbit coupling, which is strong on Rh, and can change or remove the moments, and with them the order and any gap.", "r²SCAN can choose the wrong magnetic order, or give one to a crystal that really has none."], "caution": "Some of these results are doubtful; see the notes after them.", "values": {"formation_energy_eV_per_atom": -2.164, "energy_above_hull_meV_per_atom": 89, "cohesive_energy_eV_per_atom": 5.01, "band_gap_eV": 0.71, "gap_is_direct": true, "least_direct_gap_eV": 0.71, "density_g_per_cm3": 4.5, "volume_Å3_per_atom": 13.54, "magnetic_order": "antiferromagnetic", "kind_of_order_is_decided_in_this_method": true, "net_moment_μB_per_formula_unit": 0.0, "dimensions_of_bonding": 3, "is_polar": false, "nearest_neighbours_Å": {"Rh–O": 1.9, "Ca–O": 2.31, "Sr–O": 2.36}, "neighbours": {"Sr": "6 O (2 at 2.36, 2 at 2.48 and 2 at 2.51 Å) [SrO₆ octahedron, angles 78 to 102°]", "Ca": "7 O (6 at 2.31 to 2.56 and 1 at 2.98 Å) [1 more O at 3.32 Å]", "Rh": "6 O (2 at 1.90, 2 at 1.94 and 2 at 1.95 Å) [RhO₆ octahedron]", "O1": "1 Rh at 1.90 Å, 3 Ca (1 at 2.31, 1 at 2.56 and 1 at 2.98 Å) and 1 Sr at 2.36 Å", "O2": "1 Rh at 1.95 Å, 2 Ca at 2.38 and 2.50 Å and 1 Sr at 2.51 Å", "O3": "1 Rh at 1.94 Å, 2 Ca at 2.31 and 2.34 Å and 1 Sr at 2.48 Å"}, "shortest_distances_of_other_pairs_Å": {"Sr–Ca": 3.28, "Ca–Rh": 3.32, "Ca–Ca": 3.77}, "lowest_mixture_of_other_formulas": [{"formula": "Sr2CaRhO6", "space_group": "P2_1/c", "share_of_atoms": 0.5, "formation_energy_eV_per_atom": -2.237, "structure_is_from": "Alexandria"}, {"formula": "Ca5Rh3O12", "space_group": "P-62m", "share_of_atoms": 0.333, "formation_energy_eV_per_atom": -2.113, "structure_is_from": "our own calculations"}, {"formula": "CaO2", "space_group": "C2/c", "share_of_atoms": 0.1, "formation_energy_eV_per_atom": -2.161, "structure_is_from": "OQMD"}, {"formula": "CaO", "space_group": "Fm-3m", "share_of_atoms": 0.067, "formation_energy_eV_per_atom": -3.219, "structure_is_from": "the Materials Project"}], "energy_above_that_mixture_meV_per_atom": 89}, "structure": {"cell": {"a": 5.547, "b": 6.015, "c": 9.762, "beta": 123.75}, "sites": [["Sr", "2a", 0, 0, 0], ["Ca", "4e", 0.2172, 0.0513, 0.7293], ["Rh", "2d", 0.5, 0, 0.5], ["O", "4e", 0.1741, 0.1616, 0.4634], ["O", "4e", 0.2505, 0.7394, 0.4045], ["O", "4e", 0.4099, 0.0889, 0.285]], "relaxed_in": "r²SCAN", "before_relaxation": {"source": "a calculated one from the Alexandria database", "space_group": "P2_1/c", "cell": {"a": 5.614, "b": 6.083, "c": 9.91, "beta": 123.77}, "sites": [["Sr", "2a", 0, 0, 0], ["Ca", "4e", 0.2171, 0.0492, 0.7269], ["Rh", "2d", 0.5, 0, 0.5], ["O", "4e", 0.1714, 0.1617, 0.4641], ["O", "4e", 0.2483, 0.7375, 0.4036], ["O", "4e", 0.4081, 0.0907, 0.2838]]}}, "notes_on_the_results": {"notes": ["Through its 6 O, Sr shares faces with 2 Ca, edges with 2 Ca, and corners with 4 Ca and 6 Rh. Through its 7 O, Ca shares a face with 1 Sr, edges with 1 Sr, 3 Ca and 3 Rh, and corners with 2 Sr, 4 Ca and 1 Rh. Through its 6 O, Rh shares edges with 6 Ca, and corners with 6 Sr and 2 Ca.", "Without a U, the gap in r²SCAN of a compound with moments on an open d shell can be several times too narrow."]}, "run_times": {"relaxation_and_ground_state": ["The learned potential PET-MAD, first guess at the structure, which DFT may not use (20 atoms): 10 s on 4 vCPUs (AMD EPYC).", "r²SCAN single point, 5 runs (20 atoms): from 15 s (54 k-points, light settings) to 28 s (36 k-points, spin-polarised) on 4 vCPUs (AMD EPYC), summing to 1.9 min.", "r²SCAN single point, 12 runs (spin-polarised): from 8 s (20 atoms, 54 k-points, light settings) to 24 s (40 atoms, 72 k-points) on 16 vCPUs (AMD EPYC), summing to 3.0 min.", "r²SCAN relaxation (20 atoms, 72 k-points, spin-polarised, 6 steps): 21 s on 16 vCPUs (AMD EPYC).", "r²SCAN single point with band energies, 2 runs (40 atoms, 72 k-points, spin-polarised): 32 s (bands at 10 k-points) and 82 s (bands at 94 k-points) on 16 vCPUs (AMD EPYC).", "Together these used 93 vCPU-minutes."]}}